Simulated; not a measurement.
{"formula": "Pd3Ag4Au2", "space_group": "C2/m", "property": "optical response and colour of a metal", "method": {"name": "r²SCAN", "program": "dft", "known_error": "In our tests on 21 metals, its reflectance near 633 nm missed the measured one by 4 percentage points in the median, but by 19 to 28 in copper, TiN and AuAl₂, and in an earlier test by 38 in VN."}, "notes": ["The spectrum is that of independent particles, without local fields or spin–orbit coupling. The free electrons' damping isn't calculated, but taken as 0.1 eV. The transitions between bands are smeared by 0.1 eV, and their lifetimes, which would smooth peaks and dips, are left out.", "A reflectance is a flat surface's at normal incidence, and the colour is that of its mirror reflection in daylight. They and ε are means over polarisations. The film is free-standing and has that mean ε, and the sunlight is AM1.5G. The sphere is far smaller than the wavelength, and a value for a range is a mean over photon energy.", "r²SCAN puts the filled d bands of Ag and Au too high, so any transitions from them begin too low, in a true metal by some tenths of an eV.", "The lowest plasmon is taken as the first energy at which ε₁ rises through zero with an ε₂ under 2, or under 5 if that zero is sharp."], "structure": {"cell": {"a": 11.918, "b": 4.085, "c": 6.409, "beta": 108.23}, "sites": [["Pd", "2a", 0, 0, 0], ["Pd", "4i", 0.4423, 0, 0.6623], ["Ag", "4i", 0.1087, 0, 0.6681], ["Ag", "4i", 0.338, 0, 0.0018], ["Au", "4i", 0.2196, 0, 0.3295]], "relaxed_in": "r²SCAN", "starting_structure": "a calculated one from the Alexandria database"}, "values": {"unscreened_plasma_energy_of_free_electrons_eV": 5.81, "least_unscreened_plasma_energy_over_polarisations_eV": 5.13, "polarisation_of_plasmon_and_onset": "in the direction in which the crystal conducts best", "lowest_plasmon_eV": null, "interband_onset_eV": null, "reflectance_percent": {"450 nm": 53, "550 nm": 57, "633 nm": 61, "650 nm": 61}, "permittivity_at_633_nm": {"ε1": -7.3, "ε2": 15}, "interband_ε2": {"0.5 eV": 74, "0.75 eV": 33, "1 eV": 25, "1.25 eV": 20, "1.5 eV": 18, "2 eV": 14, "3 eV": 9.5, "5 eV": 4.4}, "plasmonic_quality_−ε1/ε2_at_633_nm": 0.49, "colour_CIELAB": {"L*": 81, "a*": 1, "b*": 4, "C*": 4}, "sunlight_absorbed_by_an_opaque_piece_percent": 34, "daylight_through_a_10_nm_film_percent": 31, "width_of_hyperbolic_range_eV": 0.0, "absorption_of_a_small_sphere_in_water_um2_per_um3": {"400 to 700 nm": 22, "700 to 1350 nm": 5.4}, "mean_interband_ε2_from_800_to_2500_nm": 29}, "ground_state": {"method": "r²SCAN", "program": "dft", "energy_above_hull_meV_per_atom": 8, "magnetic_order": "none"}, "notes_on_the_results": {"notes": ["The free electrons' plasma energy is 5.81 eV (6.5 nearly perpendicular to the bc plane, 5.8 along b and 5.1 at 7° from c). The plasmon is given for light polarised in the direction in which the crystal conducts best. That polarisation's ε₁ first rises through zero at 6.43 eV, but with an ε₂ of 3.1 that is too damped to count as a plasmon. With such a loss a zero counts only if its width is under a fifth of its energy, and this one's width is more than that energy. That polarisation has no plasmon up to 24 eV.", "For light polarised in the direction in which the crystal conducts best, the ε₂ of the transitions between bands is already over 1 at 0.3 eV, the lowest energy that is looked at, so no onset is given.", "At 633 nm, depending on the polarisation, the reflectance runs from 58 to 63%, a contrast of 6 points by the unrounded values.", "The absorption of a small sphere of it in water has no strong, clear peak between 0.5 and 5 eV, but rises to 97 μm² per μm³ by 5 eV. The sphere's plasmon needs ε₁ near −3.5 and a small ε₂.", "From 6.43 eV to 6.55 eV, ε₁ is negative for one polarisation and positive for another, and that is the widest of several such stretches. But to count as hyperbolic it has to be larger in size than ε₂ in both, and no such range is 0.05 eV wide. Within that stretch it comes nearest at 6.47 eV, where ε is −0.03 + 3.2i at 15° from c and 0.04 + 3.1i at 33° from a."]}, "run_times": {"this_property": ["r²SCAN single point with independent-particle optics (9 atoms, 432 k-points, 145 bands, k·p interpolation between the k-points): 3.5 min on 4 vCPUs (AMD EPYC)."]}}